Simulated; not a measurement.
{"formula": "LaSc4Pd5", "space_group": "P4/mmm", "property": "relaxed structure and formation energy", "method": {"name": "r²SCAN", "program": "dft", "known_error": "On alloys and other crystals with few anions or none in our tests, it missed measured formation enthalpies by 0.05 eV per atom and volumes by 1.5% on average. Its competing phases and elements may have used any of our builds. Put on one zero, their energies agreed within 0.13 meV per atom in nine of ten, but about one magnetic run in fifty ended in another state."}, "notes": ["A learned potential took the relaxation's first steps, and DFT finished it. No distortion of lower symmetry was looked for, except any that an order of spins or orbitals brings, so the crystal may be unstable against one.", "The hull is built from a list of measured and predicted phases of these elements, in the same method. Most of those were relaxed by a learned potential and then loosely by DFT, which in a few left the potential's cell as it was.", "In our tests the cohesive energies of 22 transition metals missed by 0.4 eV per atom on average, and a compound carries its elements' errors in proportion.", "The states at the Fermi level are averaged over about 0.1 eV.", "A label such as Sc1 counts that element's sites, in the structure's order.", "The formation energy is relative to double hcp La, hcp Sc (ferromagnetic in r²SCAN, unlike the real metal; the moments lower that metal by about 40 meV per Sc atom) and fcc Pd (ferromagnetic in r²SCAN, unlike the real metal; the moments lower that metal by about 10 meV per Pd atom).", "Our list of phases has no other structure of this formula, so none was compared."], "values": {"formation_energy_eV_per_atom": -0.877, "energy_above_hull_meV_per_atom": 18, "cohesive_energy_eV_per_atom": 4.93, "band_gap_eV": 0.0, "states_at_fermi_level_per_eV_per_atom": 0.52, "unenhanced_sommerfeld_coefficient_mJ_per_K2_per_mol_of_atoms": 1.23, "density_g_per_cm3": 7.43, "volume_Å3_per_atom": 19.03, "magnetic_order": "none", "dimensions_of_bonding": 3, "is_polar": false, "nearest_neighbours_Å": {"Sc–Pd": 2.77, "La–Pd": 3.24}, "neighbours": {"La": "8 Pd at 3.24 Å, 4 La at 3.35 Å and 2 Sc at 3.65 Å", "Sc1": "8 Pd (4 at 2.77 and 4 at 2.90 Å), 5 Sc (1 at 3.24 and 4 at 3.35 Å) and 1 La at 3.65 Å", "Sc2": "8 Pd (4 at 2.83 and 4 at 2.86 Å) and 6 Sc (1 at 3.22, 1 at 3.24 and 4 at 3.35 Å)", "Pd1": "8 Sc at 2.86 Å and 6 Pd (2 at 3.17 and 4 at 3.35 Å)", "Pd2": "4 Sc at 2.77 Å, 5 Pd (1 at 3.12 and 4 at 3.35 Å) and 4 La at 3.24 Å", "Pd3": "8 Sc (4 at 2.83 and 4 at 2.90 Å) and 6 Pd (1 at 3.12, 1 at 3.17 and 4 at 3.35 Å)"}, "lowest_mixture_of_other_formulas": [{"formula": "ScPd", "space_group": "Pm-3m", "share_of_atoms": 0.8, "formation_energy_eV_per_atom": -0.908, "structure_is_from": "the Materials Project"}, {"formula": "LaPd", "space_group": "Cmcm", "share_of_atoms": 0.2, "formation_energy_eV_per_atom": -0.844, "structure_is_from": "the Materials Project"}], "energy_above_that_mixture_meV_per_atom": 18}, "structure": {"cell": {"a": 3.346, "c": 16.992}, "sites": [["La", "1a", 0, 0, 0], ["Sc", "2g", 0, 0, 0.2148], ["Sc", "2g", 0, 0, 0.4052], ["Pd", "1d", 0.5, 0.5, 0.5], ["Pd", "2h", 0.5, 0.5, 0.1303], ["Pd", "2h", 0.5, 0.5, 0.3136]], "relaxed_in": "r²SCAN", "before_relaxation": {"source": "a calculated one from the Alexandria database", "space_group": "P4/mmm", "cell": {"a": 3.334, "c": 17.346}, "sites": [["La", "1a", 0, 0, 0], ["Sc", "2g", 0, 0, 0.2137], ["Sc", "2g", 0, 0, 0.4052], ["Pd", "1d", 0.5, 0.5, 0.5], ["Pd", "2h", 0.5, 0.5, 0.1277], ["Pd", "2h", 0.5, 0.5, 0.3118]]}}, "notes_on_the_results": {"notes": ["The relaxed crystal is itself among the listed phases, one from Alexandria.", "No lower state came from starting with parallel or opposed spins. The first, coarse run had moments, which died in the relaxation."]}, "run_times": {"relaxation_and_ground_state": ["The learned potential PET-MAD, first guess at the structure, which DFT may not use (10 atoms): 14 s on 4 vCPUs (AMD EPYC).", "r²SCAN single point, 9 runs: from 8 s (10 atoms, 162 k-points, light settings) to 24 s (10 atoms, 484 k-points) on 4 vCPUs (AMD EPYC), summing to 2.2 min.", "r²SCAN single point, 3 runs (20 atoms, spin-polarised, light settings): from 14 s to 21 s (both of those: 98 k-points) on 16 vCPUs (AMD EPYC), summing to 53 s.", "r²SCAN relaxation, 3 runs (10 atoms): from 12 s (484 k-points, 4 steps) to 14 s (256 k-points, spin-polarised, 4 steps) on 16 vCPUs (AMD EPYC), summing to 40 s.", "r²SCAN single point with band energies (10 atoms, 288 k-points, bands at 141 k-points): 11 s on 16 vCPUs (AMD EPYC).", "Together these used 38 vCPU-minutes."]}}